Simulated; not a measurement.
{"formula": "La2Pt4Zn3Sn", "space_group": "P-4m2", "property": "orbital make-up of the electronic states", "method": {"name": "r²SCAN, with Löwdin's projections of the states", "program": "our DFT code", "known_error": "In our tests on 61 crystals, our DFT code and VASP agreed within 0.05 eV on a centre and 1 point on a share nine times in ten, but another choice of orbitals often changes a share by 10 to 60% of itself, and typically moves a centre by 0.1 eV, or by 0.3 for an early metal's d and 0.7 for a metal's p."}, "notes": ["Our DFT code projects the states on free atoms' orbitals, made orthogonal by Löwdin's method, and our own script averages over energy, so counts and shares are approximate.", "A shell's centre is the mean energy of the middle 80% of its filled states, over all its element's atoms, and its marks are the means around their 10% and 90% points. Its count includes its share of the bonds, so a formally empty shell has one too.", "In our tests against measurement (in arXiv:1505.05245 and arXiv:2007.11150), r²SCAN put the d states of Zn and Cd 1.6 to 3.2 eV too high.", "Energies are from the Fermi level, and states are counted down to −12 eV, or −17 for La 5d, Zn 3d, Sn 5s and Sn 5p. A shell may have gaps between its marks, so its centre is a mean and needn't be a level. Weight in a distant band can pull a mark far out, and the centre too.", "Densities of states are of both spins, and are converged to about 5%, except beside narrow peaks and in dips. Those at the Fermi level are averaged over about 0.1 eV, so beside a steep edge they take in its tail.", "The rest of the states lies in shells that aren't named, such as most elements' outer s, or in no orbital, as between the atoms. Most metals' empty p shells aren't projected on, so their neighbours' counts and shares take in part of that weight.", "The d shell of La is wide enough to take in part of the neighbours' states, so its weight in the filled states and at the Fermi level can be too high.", "The f shell of La is empty in the free atom, so its count is mixed in from other states, and its weight in the filled states and at the Fermi level depends much on the projection.", "These states are calculated without spin–orbit coupling, which would split Pt 5d and Sn 5p."], "structure": {"cell": {"a": 4.361, "c": 10.561}, "sites": [["La", "2g", 0, 0.5, 0.2372], ["Pt", "1a", 0, 0, 0], ["Pt", "1b", 0.5, 0.5, 0], ["Pt", "2g", 0, 0.5, 0.642], ["Zn", "1c", 0.5, 0.5, 0.5], ["Zn", "2g", 0, 0.5, 0.8765], ["Sn", "1d", 0, 0, 0.5]], "relaxed_in": "r²SCAN", "starting_structure": "a calculated one from the Alexandria database"}, "values": {"filled_shells": {"La 5d": {"electrons_per_atom": 2.1, "centre_eV": -2.86, "lower_mark_eV": -6.5, "upper_mark_eV": -0.3}, "La 4f": {"electrons_per_atom": 0.2, "centre_eV": -2.08, "lower_mark_eV": -4.9, "upper_mark_eV": -0.2}, "Pt 5d": {"electrons_per_atom": 9.2, "centre_eV": -3.4, "lower_mark_eV": -5.3, "upper_mark_eV": -2.1}, "Zn 3d": {"electrons_per_atom": 10.0, "centre_eV": -7.35, "lower_mark_eV": -7.5, "upper_mark_eV": -6.6}, "Sn 5s": {"electrons_per_atom": 1.5, "centre_eV": -7.88, "lower_mark_eV": -9.7, "upper_mark_eV": -1.9}, "Sn 5p": {"electrons_per_atom": 3.0, "centre_eV": -3.42, "lower_mark_eV": -6.6, "upper_mark_eV": -0.4}}, "states_at_the_fermi_level_per_eV_per_atom": 0.57, "mean_states_per_eV_per_atom_in_ranges_from_the_fermi_level": {"−1.5 to 0 eV": 0.4, "−0.3 to 0 eV": 0.49, "0 to 0.3 eV": 0.62, "0 to 1.5 eV": 0.56}, "shares_at_the_fermi_level_percent": {"La 5d": 33, "Pt 5d": 21, "Sn 5p": 14, "La 4f": 4, "Zn 3d": 1, "Sn 5s": 1, "the rest": 27}, "states_at_the_fermi_level_per_eV_per_atom_of_its_element": {"La 5d": 0.93, "La 4f": 0.11, "Pt 5d": 0.29, "Zn 3d": 0.013, "Sn 5s": 0.03, "Sn 5p": 0.82}}, "ground_state": {"method": "r²SCAN", "program": "our DFT code", "energy_above_hull_meV_per_atom": 46, "magnetic_order": "none"}, "notes_on_the_results": {"notes": ["Within 1.5 eV of the Fermi level the density of states, per eV and atom and averaged over about 0.1 eV, is highest (0.72) at +0.90 eV. Within 1.5 eV of the Fermi level it is lowest (0.27) at −1.00 eV."]}, "run_times": {"this_property": ["Our DFT code, r²SCAN single point with density of states (10 atoms, 256 k-points, 1,575-point k-mesh for the density of states): 36 s on 16 vCPUs (AMD EPYC)."]}}